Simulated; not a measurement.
{"formula": "HfAl4C4", "space_group": "P-3m1", "property": "dilute substitutional solute", "of": {"solute": "Zr"}, "method": {"name": "r²SCAN supercell, relaxed in a fixed cell and corrected for its strain", "program": "dft", "known_error": "In pure non-magnetic metals, plain r²SCAN missed 22 measured heats of solution by 0.13 eV on average and up to 0.5, 32 changes of volume by 0.6 Å³ and up to 3.8, with transition metals' the worst, and 18 bindings with a vacancy by 0.07 eV and up to 0.2, and all three heats at saturation were 0.3 to 0.7 eV too high; no compound was checked."}, "notes": ["An element's sites are numbered in the order in which the structure lists them.", "The values leave out spin–orbit coupling."], "caution": "Some of these results are doubtful; see the notes after them.", "structure": {"cell": {"a": 3.326, "c": 21.924}, "sites": [["Hf", "2d", "1/3", "2/3", 0.0608], ["Al", "2c", 0, 0, 0.165], ["Al", "2c", 0, 0, 0.3514], ["Al", "2d", "1/3", "2/3", 0.5454], ["Al", "2d", "1/3", "2/3", 0.7322], ["C", "1a", 0, 0, 0], ["C", "1b", 0, 0, 0.5], ["C", "2c", 0, 0, 0.2531], ["C", "2d", "1/3", "2/3", 0.6328], ["C", "2d", "1/3", "2/3", 0.8768]], "relaxed_in": "r²SCAN", "starting_structure": "a calculated one from the Materials Cloud three-dimensional crystals database, as copied in the data set Massive Atomic Diversity"}, "values": {"replaces": "Hf", "heat_of_solution_from_its_element_eV": -2.1, "chemical_potential_of_the_replaced_atom_for_that_heat_from_its_element_eV": -2.23, "heat_of_solution_at_saturation_eV": 0.06, "change_of_volume_Å3_per_solute_atom": 1.2}, "ground_state": {"method": "r²SCAN", "program": "dft", "energy_above_hull_meV_per_atom": 12, "magnetic_order": "none"}, "notes_on_the_results": {"notes": ["One atom of Zr took the place of one of Hf or Al or C in a supercell of 126 atoms that repeats every 8.8 Å, and the atoms were relaxed in the fixed cell. Each of ten unlike sites was calculated.", "Its heat of solution on Hf is −2.10 eV, counted from ω-Zr (space group P6/mmm, lower in r²SCAN than its usual form), so dissolving it gives off heat. That is for the growth of the host that favours the solute most, with a chemical potential, counted from the element at 0 K, of −2.23 eV for Hf, in equilibrium with elemental C, solid Al₄C₃ from the Materials Project and solid Hf₃Al₃C₅ from the Materials Project. The heat would be −0.89 eV on Al3, −0.75 eV on Al1, −0.54 eV on Al4, −0.52 eV on Al2, 2.80 eV on C4, 3.10 eV on C5, 3.33 eV on C2, 4.50 eV on C3 and 9.37 eV on C1, in the growth that favours each. At saturation the heat on Hf is 0.06 eV, with chemical potentials, counted from the elements at 0 K, of −2.16 eV for Zr and −2.23 eV for Hf, in equilibrium with elemental C, solid Al₄C₃ from the Materials Project, solid Hf₃Al₃C₅ from the Materials Project and solid Zr₂Al₃C₄ from the Materials Project. The higher the heat at saturation, the less dissolves.", "With the Zr on Hf, relaxing moves the nearest atoms: 6 C by 0.02 Å outwards. The Zr stays on the site, and as nearest neighbours has 6 C at 2.36 Å. By the cell's stress and the host's bulk modulus, each atom of Zr would swell the crystal by 1.2 Å³, or 10% of a mean atom's volume. The Zr has next to no moment.", "On Al3 the Zr would change the volume by +8.3 Å³, has next to no moment, and has 4 C at 2.05 to 2.24 Å. On Al1 it would change the volume by +8.4 Å³, has next to no moment, and has 4 C at 2.07 to 2.21 Å. On Al4 it would change the volume by +8.2 Å³, has next to no moment, and has 4 C at 2.10 to 2.27 Å. On Al2 it would change the volume by +8.4 Å³, has next to no moment, and has 4 C at 2.10 to 2.22 Å. On C4 it would change the volume by +7.8 Å³, ends 1.56 Å off the site, has next to no moment, and has 3 C at 2.17 to 2.48 Å.", "With the Zr on C2, a check fails. Of the 81 atoms over 5.2 Å away, it moves 1 by more than the 0.5 Å that is allowed. The largest such move is Al's 0.56 Å, so the supercell may be too small for it, or the crystal unstable. That bears only on a much dearer site's figure.", "No site between the atoms was calculated. Each cell was relaxed again after the Zr had been pushed 0.3 Å off its place, so that no symmetry could hold it. That lowered the cell's energy by 5.33 eV for the lone Zr on C2 and 0.87 eV for the lone Zr on C1, and the results above are for those forms. A lower form may still have been missed. Zero-point motion and the entropy of vibrations are left out."]}, "run_times": {"this_property": ["Choice of a supercell, 2 runs: 2 s each on 16 vCPUs (AMD EPYC).", "r²SCAN single point (18 atoms, 784 k-points): 49 s on 16 vCPUs (AMD EPYC).", "r²SCAN single point, 24 runs: from 45 s (18 atoms, 784 k-points) to 7.5 min (126 atoms, 112 k-points) on 16 vCPUs, summing to 94 min.", "r²SCAN single point, 2 runs (126 atoms, 112 k-points, spin-polarised): 8.6 to 10 min each on 32 vCPUs (AMD EPYC).", "r²SCAN relaxation in a fixed cell, 36 runs (126 atoms, 12 k-points): from 42 s (5 steps) to 5.6 min (spin-polarised, 11 steps) on 16 vCPUs, summing to 80 min.", "Together these used 57 vCPU-hours.", "Its runs, timed or not, include those on the perfect crystal, but not any shared ones behind its elements' energies and its competing phases."]}}